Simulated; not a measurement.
{"property": "binding energies and charge levels of a defect pair", "host": "monoclinic HfO₂", "formula": "HfO2", "space_group": "P2_1/c", "defect": "F on a site of O next to La on a site of Hf", "symbol": "F_O–La_Hf", "method": "The defects' values and the gaps are calculated by DFT, and not measured. The main ones are the hybrid HSE06's, with PBE0's and r²SCAN's beside them where those were obtained. The program is the DFT code, a plane-wave PAW code, at 420 eV, with one mean-value k-point in each supercell. In every functional the cell is held at r²SCAN's lattice, and the host's sites and the distances between them are r²SCAN's. At each charge r²SCAN relaxed many starts in the small cell (sites, bonds made or broken, spins and random moves), and the best of those in the main cell. HSE06 then relaxed the best few at the charges that might be stable, with further starts where a carrier might settle on one atom. PBE0, whose gap is wider, relaxed HSE06's lowest states again. Charged cells have Kumagai and Oba's correction (Phys. Rev. B 89, 195205), by our own code, with the static permittivity. Band edges are the perfect crystal's in the same functional, a hybrid's from a coarse mesh plus r²SCAN's change to a fine one, and they aren't shifted to the measured gap. As a check of the size, r²SCAN's lowest structures were relaxed again in the large cell. There is no spin–orbit coupling, dispersion term or vibrational energy. Each run's spin is collinear and fixed. Open shells with no net spin were tried only on dangling bonds in a covalent crystal, or where some moments had turned over by themselves. Holes on separate anions were mostly tried only with parallel spins, so their net spin is undecided.", "known_error": "Against 60 measured levels of pairs, most of them in Si and none a deep one in an oxide, this method's HSE06 missed by 0.09 eV on average and by at most 0.42, so close levels or spins may be in the wrong order, and 14 of the 60 came out metastable or at or beyond a band's edge. Against 18 measured binding energies HSE06 missed by 0.21 eV on average and by at most 0.74, nearly always binding too strongly. Other functionals' values weren't checked against measurements. Levels in wide-gap oxides and nitrides are probably less sure, since they move with the share of exact exchange. The large cell moved about 95% of r²SCAN's levels and bindings by 0.09 eV or less, though it tends to move a layered host's further. Searching 61 defects again, with three times the random moves, found a lower state in HSE06 for 5 of them, by 0.2 to 0.5 eV, and at 7 of 183 stable charges.", "definitions": "The two parts are nearest neighbours of their kinds of site, and an interstitial lies beside its partner or on an atom beside it. A binding energy is the separate parts' energy less the pair's, so it's positive where they attract. At a fixed charge the parts share it in the cheapest way that their counted states allow, which may leave a hole (h⁺) or an electron (e⁻) to the crystal. At a given Fermi level each has its own stable charge, and electrons come and go at that level. A neutral defect is the lowest of its neutral state and its charged ones with their carriers given to the crystal, at the band's edge or self-trapped. Each charge has the lowest sites, shape and spin that were found for it, so a level may join states on unlike sites. Levels are thermodynamic. Stable charges, structures and unlabelled values are HSE06's. A level at or just beyond an edge is of a localised state, and may lie inside the real gap, above all where HSE06's is too narrow. Another functional's values are for the same charges, from its own valence band, and may lie outside its own gap. They're left out where no such state was obtained in it, or its lowest isn't counted. A state isn't counted if a carrier has over 30% of its weight spread on the far half of the atoms, so shallow, hydrogen-like levels are missing, and such a donor or acceptor shows as charged across the gap. Nor is one in which the host breaks down at an extreme charge, by joining its anions with more holes than the parts bring or by further atoms leaving their sites, though most that have a milder charge's shape do count, as do most pairs with v_O at +2. Such states weren't searched in full. A state's energy is its cell's less the perfect cell's, with its electrons exchanged at the valence band's top and no reservoir for its atoms. Its nearest atoms are in Å from its middle. An atom's moment is the spin in its share of the cell, which can be a neighbour's dangling bond's. A small v is a vacancy.", "notes_with_values_in_HSE06_unless_they_name_another_method": ["Some of these results are doubtful; see the notes after them."], "band_gap_eV": {"HSE06": 5.69, "PBE0": 6.45, "r2SCAN": 4.59}, "binding_energies": {"at_fixed_charge": [{"reaction": "F_O(+1) + La_Hf(+1) → F_O–La_Hf(+2)", "binding_eV": {"HSE06": 0.2, "PBE0": 0.2}}, {"reaction": "F_O(+1) + La_Hf(0) → F_O–La_Hf(+1)", "binding_eV": {"HSE06": 0.32, "PBE0": 0.32, "r2SCAN": 0.32, "r2SCAN_in_the_large_cell": 0.33}}, {"reaction": "F_O(+1) + La_Hf(-1) → F_O–La_Hf(0)", "binding_eV": {"HSE06": 0.54, "PBE0": 0.54, "r2SCAN": 0.51, "r2SCAN_in_the_large_cell": 0.53}}, {"reaction": "F_O(-1) + La_Hf(-1) → F_O–La_Hf(-2)", "binding_eV": {"HSE06": 0.58, "PBE0": 0.6, "r2SCAN": 0.51}}], "by_fermi_level_in_HSE06": [{"fermi_level": "the host's own trapped hole's", "reaction": "F_O(+1) + La_Hf(+2) + e⁻ → F_O–La_Hf(+2)", "binding_eV": {"HSE06": 0.1}}, {"fermi_level": "mid-gap", "reaction": "F_O(+1) + La_Hf(-1) → F_O–La_Hf(0)", "binding_eV": {"HSE06": 0.54}}, {"fermi_level": "the conduction band's bottom", "reaction": "F_O(-1) + La_Hf(-1) → F_O–La_Hf(-2)", "binding_eV": {"HSE06": 0.58}}], "between_neutral_defects_in_HSE06": {"binding_eV": {"HSE06": 5.32}, "with_their_carriers_in_the_crystal": []}, "further_apart_in_r2SCAN": {"charge": 0, "about": "Some pairings beyond nearest neighbours, on the nearest pair's kinds of site, each relaxed once at its spin, with no search. A negative energy means that it's bound more strongly.", "pairings": [{"sites_apart_Å": 3.57, "energy_above_the_nearest_pair_eV": {"r2SCAN": 0.29}}, {"sites_apart_Å": 3.73, "energy_above_the_nearest_pair_eV": {"r2SCAN": 0.39}}, {"sites_apart_Å": 3.92, "energy_above_the_nearest_pair_eV": {"r2SCAN": 0.33}}, {"sites_apart_Å": 4.28, "energy_above_the_nearest_pair_eV": {"r2SCAN": 0.35}}, {"sites_apart_Å": 4.52, "energy_above_the_nearest_pair_eV": {"r2SCAN": 0.34}}, {"sites_apart_Å": 4.77, "energy_above_the_nearest_pair_eV": {"r2SCAN": 0.29}}, {"sites_apart_Å": 4.87, "energy_above_the_nearest_pair_eV": {"r2SCAN": 0.41}}, {"sites_apart_Å": 4.98, "energy_above_the_nearest_pair_eV": {"r2SCAN": 0.38}}]}}, "stable_charges_in_HSE06": [2, 1, 0, -2], "charge_transition_levels": [{"transition": "(+2/+1)", "above_valence_band_eV": {"HSE06": 0.23, "PBE0": 0.61}, "below_conduction_band_in_HSE06_eV": 5.46}, {"transition": "(+1/0)", "above_valence_band_eV": {"HSE06": 0.52, "PBE0": 0.9, "r2SCAN": -0.05, "r2SCAN_in_the_large_cell": -0.03}, "below_conduction_band_in_HSE06_eV": 5.17}, {"transition": "(0/-2)", "above_valence_band_eV": {"HSE06": 5.57, "PBE0": 5.96, "r2SCAN": 4.73, "r2SCAN_in_the_large_cell": 4.73}, "below_conduction_band_in_HSE06_eV": 0.12}], "levels_of_metastable_charges_between": [{"transition": "(0/-1)", "above_valence_band_eV": {"HSE06": 5.63, "r2SCAN": 4.76}, "below_conduction_band_in_HSE06_eV": 0.06}, {"transition": "(-1/-2)", "above_valence_band_eV": {"HSE06": 5.51, "r2SCAN": 4.7}, "below_conduction_band_in_HSE06_eV": 0.18}], "parts_alone": {"F_O": {"stable_charges_in_HSE06": [1, 0, -1], "charge_transition_levels": [{"transition": "(+1/0)", "above_valence_band_eV": {"HSE06": 5.53, "PBE0": 5.93}, "below_conduction_band_in_HSE06_eV": 0.16}, {"transition": "(0/-1)", "above_valence_band_eV": {"HSE06": 5.65, "PBE0": 6.05}, "below_conduction_band_in_HSE06_eV": 0.04}]}, "La_Hf": {"stable_charges_in_HSE06": [2, 1, 0, -1], "charge_transition_levels": [{"transition": "(+2/+1)", "above_valence_band_eV": {"HSE06": 0.21, "PBE0": 0.59}, "below_conduction_band_in_HSE06_eV": 5.48}, {"transition": "(+1/0)", "above_valence_band_eV": {"HSE06": 0.35, "PBE0": 0.73}, "below_conduction_band_in_HSE06_eV": 5.34}, {"transition": "(0/-1)", "above_valence_band_eV": {"HSE06": 0.74, "PBE0": 1.12, "r2SCAN": 0.15, "r2SCAN_in_the_large_cell": 0.17}, "below_conduction_band_in_HSE06_eV": 4.95}]}}, "states": [{"method": "HSE06", "charge": 2, "stable_for_fermi_levels_eV": [0.0, 0.23], "net_spin_μB": 2, "structure": "One F lies on a 3-fold site of O, with 2 Hf at 2.08 to 2.23 Å, 1 La at 2.32 Å and 3 O at 2.44 to 2.65 Å. One La lies on a 7-fold site of Hf, with 1 F at 2.32 Å and 6 O at 2.33 to 2.43 Å. Those two atoms are 2.32 Å apart. Its largest moments, in μB, are 0.81 on O, 0.48 on O and 0.45 on O.", "energy_eV": {"HSE06": 9226.707}, "of_which_Kumagai_Oba_correction_eV": 0.318, "nearest_atoms": ["F 0.59 0.94 -0.33", "La -0.59 -0.94 0.33", "Hf 2.38 1.96 -0.04", "Hf -0.22 1.52 -2.33", "O -1.57 -2.37 -1.23", "O 1.55 -1.79 0.73", "O -1.87 -2.43 1.62", "O 0.16 -0.05 2.37", "O -2.28 0.40 1.41", "O -1.73 0.38 -1.35", "O 1.52 2.53 -1.93", "O 1.07 3.35 0.67", "O 0.92 -0.07 -2.91", "O -1.28 2.97 -1.05", "O 2.89 0.46 1.38", "O 3.29 0.33 -1.25", "O -3.81 -2.57 -1.95", "O 3.39 -2.22 1.61"], "next_state_found": {"method": "HSE06", "higher_by_eV": {"HSE06": 0.16}, "net_spin_μB": 2, "structure": "One F lies on a 3-fold site of O, with 2 Hf at 2.08 to 2.23 Å, 1 La at 2.31 Å and 3 O at 2.43 to 2.66 Å. One La lies on a 7-fold site of Hf, with 6 O at 2.26 to 2.45 Å and 1 F at 2.31 Å. Those two atoms are 2.31 Å apart. Its largest moments, in μB, are 0.50 on O, 0.49 on O, 0.44 on O and 0.44 on O."}}, {"method": "HSE06", "charge": 1, "stable_for_fermi_levels_eV": [0.23, 0.52], "net_spin_μB": 1, "structure": "One F lies on a 3-fold site of O, with 2 Hf at 2.08 to 2.23 Å, 1 La at 2.32 Å and 3 O at 2.43 to 2.64 Å. One La lies on a 7-fold site of Hf, with 6 O at 2.28 to 2.43 Å and 1 F at 2.32 Å. Those two atoms are 2.32 Å apart. Its largest moments, in μB, are 0.49 on O and 0.44 on O.", "energy_eV": {"HSE06": 9226.935}, "of_which_Kumagai_Oba_correction_eV": 0.083, "nearest_atoms": ["F 0.59 0.94 -0.35", "La -0.59 -0.94 0.35", "Hf 2.39 1.94 -0.06", "Hf -0.25 1.48 -2.34", "O -1.46 -2.38 -1.18", "O 1.55 -1.81 0.72", "O -1.86 -2.43 1.62", "O 0.17 -0.07 2.40", "O -2.28 0.40 1.41", "O -1.76 0.34 -1.35", "O 1.52 2.50 -1.95", "O 1.08 3.33 0.65", "O 0.92 -0.10 -2.90", "O -1.29 2.95 -1.06", "O 2.89 0.44 1.37", "O 3.30 0.31 -1.26", "O 3.40 -2.24 1.60"], "next_state_found": {"method": "HSE06", "higher_by_eV": {"HSE06": 0.12}, "net_spin_μB": 1, "structure": "One La lies on a 7-fold site of Hf, with 6 O at 2.22 to 2.42 Å and 1 F at 2.45 Å. One F lies on a 3-fold site of O, with 2 Hf at 2.17 to 2.18 Å, 1 La at 2.45 Å and 6 O at 2.62 to 2.76 Å. Those two atoms are 2.45 Å apart. Its largest moments, in μB, are 0.50 on O and 0.44 on O."}}, {"method": "HSE06", "charge": 0, "stable_for_fermi_levels_eV": [0.52, 5.57], "net_spin_μB": 0, "structure": "One La lies on a 7-fold site of Hf, with 6 O at 2.23 to 2.42 Å and 1 F at 2.45 Å. One F lies on a 3-fold site of O, with 2 Hf at 2.17 Å, 1 La at 2.45 Å and 6 O at 2.62 to 2.76 Å. Those two atoms are 2.45 Å apart.", "energy_eV": {"HSE06": 9227.452}, "of_which_Kumagai_Oba_correction_eV": 0, "nearest_atoms": ["La -0.40 0.40 -1.09", "F 0.40 -0.40 1.09", "Hf 2.20 0.81 1.23", "Hf -0.98 -1.96 1.68", "O 1.51 1.44 -0.59", "O 0.73 -1.42 -1.73", "O -1.25 1.91 -2.56", "O -1.66 1.96 0.26", "O -1.66 -0.83 -2.75", "O -2.04 -0.91 0.11", "O -0.17 -1.22 3.51", "O 0.82 -2.93 1.87", "O 0.82 2.17 1.92", "O 2.68 -0.73 2.61", "O 3.10 -0.82 0.00"], "next_state_found": {"method": "HSE06", "higher_by_eV": {"HSE06": 0.18}, "net_spin_μB": 0, "structure": "One F lies on a 3-fold site of O, with 2 Hf at 2.10 to 2.19 Å, 1 La at 2.29 Å and 2 O at 2.34 to 2.69 Å. One La lies on a 7-fold site of Hf, with 6 O at 2.25 to 2.40 Å and 1 F at 2.29 Å. Those two atoms are 2.29 Å apart."}}, {"method": "HSE06", "charge": -1, "stable_for_fermi_levels_eV": null, "net_spin_μB": 1, "structure": "One La lies on a 7-fold site of Hf, with 6 O at 2.22 to 2.42 Å and 1 F at 2.33 Å. One F lies on a 3-fold site of O, with 2 Hf at 2.12 to 2.20 Å, 1 La at 2.33 Å and 3 O at 2.42 to 2.65 Å. Those two atoms are 2.33 Å apart. Its largest moments, in μB, are 0.29 on Hf.", "energy_eV": {"HSE06": 9233.081}, "of_which_Kumagai_Oba_correction_eV": 0.07}, {"method": "HSE06", "charge": -2, "stable_for_fermi_levels_eV": [5.57, 5.69], "net_spin_μB": 0, "structure": "One F lies between the sites, with 3 Hf at 2.07 to 2.74 Å, 3 O at 2.29 to 2.68 Å and 1 La at 2.42 Å. One La lies 0.30 Å from a 7-fold site of Hf, with 6 O at 2.23 to 2.53 Å and 1 F at 2.42 Å. A 3-fold site of O is empty, 1.14 Å from the F and 1.81 Å from the La. Those two atoms are 2.42 Å apart.", "energy_eV": {"HSE06": 9238.586}, "of_which_Kumagai_Oba_correction_eV": 0.311, "nearest_atoms": ["F -0.29 -0.94 -0.50", "La 0.89 0.94 0.45", "Hf -1.81 -1.48 0.79", "Hf -1.40 0.65 -1.90", "O -0.04 2.87 1.06", "O -0.10 -0.73 -2.78", "O 1.91 -0.57 1.88", "O 0.27 1.74 -1.66", "O -0.09 -2.72 1.15", "O 2.30 2.17 2.07", "O 2.34 -0.58 -0.93", "O 2.73 2.23 -0.71", "O -2.96 -0.50 -0.93", "O -0.94 -0.84 2.59", "Hf 1.52 -1.92 -2.31", "O 0.38 -3.44 -1.56", "O -2.45 -3.00 -0.66"], "next_state_found": {"method": "HSE06", "higher_by_eV": {"HSE06": 0.13}, "net_spin_μB": 0, "structure": "One La lies on a 7-fold site of Hf, with 6 O at 2.28 to 2.54 Å and 1 F at 2.41 Å. One F lies between the sites, with 2 Hf at 2.16 to 2.24 Å, 6 O at 2.34 to 2.73 Å and 1 La at 2.41 Å. A 3-fold site of O is empty, 1.82 Å from the La and 1.50 Å from the F. Those two atoms are 2.41 Å apart."}}, {"method": "HSE06", "charge": -3, "stable_for_fermi_levels_eV": null, "net_spin_μB": 1, "structure": "One F lies between the sites, with 3 Hf at 2.10 to 2.64 Å, 5 O at 2.38 to 2.61 Å and 1 La at 2.45 Å. One La lies on a 7-fold site of Hf, with 6 O at 2.28 to 2.48 Å and 1 F at 2.45 Å. A 4-fold site of O is empty, 1.61 Å from the F and 2.11 Å from the La. Those two atoms are 2.45 Å apart. Its largest moments, in μB, are 0.26 on Hf and 0.18 on Hf.", "energy_eV": {"HSE06": 9244.605}, "of_which_Kumagai_Oba_correction_eV": 0.786}, {"method": "HSE06", "charge": -4, "stable_for_fermi_levels_eV": null, "net_spin_μB": 0, "structure": "One F lies 0.97 Å from a 3-fold site of O, with 2 Hf at 2.06 to 2.44 Å, 3 O at 2.29 to 2.57 Å and 1 La at 2.34 Å. One La lies 0.30 Å from a 7-fold site of Hf, with 6 O at 2.21 to 2.53 Å and 1 F at 2.34 Å. Those two atoms are 2.34 Å apart.", "energy_eV": {"HSE06": 9250.538}, "of_which_Kumagai_Oba_correction_eV": 1.209}, {"method": "HSE06", "charge": -6, "stable_for_fermi_levels_eV": null, "net_spin_μB": 0, "structure": "One F lies between the sites, with 2 Hf at 2.04 to 2.62 Å, 3 O at 2.32 to 2.63 Å and 1 La at 2.34 Å. One La lies 0.34 Å from a 7-fold site of Hf, with 6 O at 2.21 to 2.56 Å and 1 F at 2.34 Å. A 3-fold site of O is empty, 1.04 Å from the F and 1.73 Å from the La. Those two atoms are 2.34 Å apart. Of the host's other atoms, these have drawn together: Hf–Hf from 3.56 to 2.89 Å.", "energy_eV": {"HSE06": 9263.238}, "of_which_Kumagai_Oba_correction_eV": 2.733}], "search": {"charges_tried": [-6, -5, -4, -3, -2, -1, 0, 1, 2], "r2SCAN_relaxations_in_the_small_cell": 591, "r2SCAN_relaxations_in_the_main_cell": 51, "HSE06_relaxations": 35}, "host_crystal": {"lattice": "relaxed in r²SCAN", "primitive_cell_Å": ["5.1140 0.0000 -0.0063", "0.0000 5.1815 0.0000", "-0.8642 0.0000 5.2243"], "atoms_Å": ["Hf 0.8923 0.2168 1.5230", "Hf 3.3574 4.9648 3.6950", "Hf 3.7896 2.8075 1.0828", "Hf 0.4602 2.3740 4.1351", "O -0.1845 3.8465 2.7241", "O 4.4343 1.3350 2.4938", "O 4.0022 1.2557 5.1060", "O 0.2476 3.9258 0.1120", "O 1.6318 0.8613 3.4243", "O 2.6180 4.3202 1.7937", "O 2.1859 3.4521 4.4058", "O 2.0639 1.7294 0.8121"], "static_permittivity_in_r2SCAN_xx_yy_zz": [19.8, 18.3, 15.0], "supercells": {"small": {"atoms": 96, "nearest_image_Å": 10.6}, "main": {"atoms": 144, "nearest_image_Å": 12.4, "matrix": [[-1, 2, -1], [1, 2, 1], [2, -1, -1]], "k_point": [0.23, -0.23, -0.208]}, "large": {"atoms": 288, "nearest_image_Å": 15.9}}}, "notes_on_the_results": {"notes_with_values_in_HSE06_unless_they_name_another_method": ["F_O–La_Hf(+2) has a state in which atoms of the host have joined or left their sites to take the further holes, which isn't counted. It would lie under the less positive charges for a Fermi level below 0.57 eV. The state that is given lies 0.39 eV above it.", "As the cell gives it, F_O would also take the charge -2 within 0.3 eV of the conduction band. That isn't counted, as those electrons may be the host's own, and so may those of any level as near to that band.", "La_Hf(+1) has a state in which atoms of the host have joined or left their sites to take the further holes, which isn't counted. It would lie under the less positive charges for a Fermi level below 0.79 eV. The state that is given lies 0.49 eV above it.", "La_Hf(+2) has a state in which atoms of the host have joined or left their sites to take the further holes, which isn't counted. It would lie under the less positive charges for a Fermi level below 0.55 eV. The state that is given lies 0.54 eV above it.", "In HSE06 the host traps a hole by itself, 0.10 eV from the band's edge, so a further one that a defect holds no more than 0.05 eV deeper isn't counted."]}, "run_times": ["search of many r²SCAN relaxations, four at a time, in the small cell, 12 runs (96 atoms): 1,749 to 4,792 s each on 16 vCPUs (AMD EPYC).", "r²SCAN relaxation, in the main cell, 60 runs: 72 to 495 s each on 8 vCPUs (AMD EPYC).", "HSE06 band edges, in the primitive cell (12 atoms): 17 s on 32 vCPUs (AMD EPYC).", "r²SCAN band edges, in the primitive cell, 2 runs (12 atoms): 8 to 42 s each on 32 vCPUs (AMD EPYC).", "HSE06 relaxation, in the main cell, 36 runs: 7 to 38 s each on one H100.", "r²SCAN relaxation, in the large cell: 94 s on 32 vCPUs (AMD EPYC).", "r²SCAN relaxation, in the large cell, 3 runs: 7 to 17 s each on one H100.", "PBE0 relaxation, in the main cell, 5 runs: 6 to 13 s each on one H100.", "PBE0 band edges, in the primitive cell (12 atoms): 15 s on 32 vCPUs (AMD EPYC)."]}